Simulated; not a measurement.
{"material": "amorphous Hf₄₄Zr₄₀Y₁₆ oxide", "nominal_atomic_percent": {"Hf": 15.07, "O": 65.75, "Y": 5.48, "Zr": 13.7}, "how_its_cells_were_made": "The learned potential PET-MAD-S 1.6 cooled 6 melts of about 101 atoms (starting temperature 4300 to 4400 K) at 95 to 290 K/ps, with its pressure corrected to DFT's, to 45% of their starting temperature, and then to 300 K in a few ps. VASP, in r²SCAN+rVV10 without spin, then relaxed each glass's atoms and volume at 0 K. Springs kept the hot anions from pairing. So fast a quench leaves more disorder than a real glass has, and the composition may really crystallise or unmix.", "cell": "Number 6 of 6. One cell's values scatter about the glass's.", "atoms_in_the_cell": {"Hf": 15, "O": 67, "Y": 6, "Zr": 14}, "structure": {"method": "A learned potential's quench, last relaxed in r²SCAN+rVV10 by our DFT code.", "cubic_cell_side_angstrom": 10.829, "positions_angstrom": {"Hf": [[1.49, 5.71, 6.23], [5.31, 9.6, 8.71], [4.65, 7.25, 5.72], [3.27, 2.81, 8.1], [9.03, 4.33, 9.89], [4.39, 9.97, 3.89], [7.08, 9.81, 6.01], [2.18, 0.26, 2.05], [6.6, 4.79, 7.8], [9.3, 6.59, 7.07], [10.08, 9.31, 5.52], [1.42, 7.51, 3.38], [8.94, 9.89, 9.06], [2.07, 0.15, 9.61], [9.84, 9.26, 1.79]], "O": [[5.94, 2.33, 0.34], [10.63, 3.06, 9.71], [8.39, 1.12, 9.16], [3.97, 1.63, 9.57], [2.91, 0.51, 3.99], [8.11, 6.06, 8.69], [5.17, 6.23, 4.02], [5.76, 7.19, 1.19], [0.05, 3.92, 1.47], [2.94, 7.17, 7.25], [6.03, 10.78, 10.28], [4.71, 7.89, 9.65], [10.74, 0.33, 9.48], [5.78, 0.24, 4.89], [6.89, 2.03, 2.72], [0.01, 9.09, 3.63], [2.81, 9.07, 2.73], [0.41, 10.57, 1.28], [0.52, 1.57, 3.21], [3.59, 1.84, 6.39], [0.75, 7.75, 5.71], [10.37, 5.27, 5.87], [7.8, 5.53, 0.39], [5.61, 9.58, 2.26], [9.66, 8.75, 10.63], [6.01, 8.51, 4.58], [4.92, 4.24, 1.74], [3.22, 4.18, 10.03], [7.75, 5.32, 6.23], [2.53, 3.63, 2.2], [8.54, 10.26, 4.54], [2.91, 10.03, 0.29], [8.54, 8.0, 5.86], [0.39, 7.61, 1.54], [2.81, 6.4, 4.77], [7.17, 3.59, 9.36], [1.4, 9.11, 8.93], [1.95, 3.93, 4.9], [8.47, 7.84, 2.36], [6.23, 0.28, 7.55], [9.85, 8.31, 8.13], [2.62, 4.64, 7.56], [5.56, 5.54, 9.46], [10.38, 5.8, 10.58], [1.56, 1.76, 8.04], [4.86, 3.49, 4.46], [7.51, 5.39, 2.93], [0.83, 10.4, 6.25], [8.59, 3.12, 0.71], [9.42, 3.5, 3.75], [3.53, 9.0, 5.45], [8.51, 0.12, 1.65], [5.78, 8.54, 7.05], [9.1, 3.63, 7.82], [7.26, 8.76, 9.32], [7.54, 2.32, 5.52], [2.81, 6.38, 2.11], [10.39, 2.18, 6.04], [8.86, 10.38, 7.05], [0.4, 5.78, 3.42], [3.45, 10.23, 8.13], [2.29, 6.82, 10.16], [5.04, 5.79, 7.03], [5.47, 3.03, 7.6], [1.94, 1.64, 0.45], [4.23, 1.0, 1.85], [0.37, 6.25, 8.02]], "Y": [[8.73, 1.37, 3.66], [1.66, 1.5, 5.47], [9.53, 5.91, 1.93], [10.39, 1.75, 0.62], [1.67, 5.09, 0.6], [3.67, 8.05, 0.87]], "Zr": [[0.6, 3.64, 3.34], [6.72, 6.98, 10.23], [6.31, 0.48, 1.42], [2.13, 9.04, 7.01], [6.63, 7.28, 2.98], [3.89, 2.69, 0.69], [10.22, 1.87, 8.11], [5.5, 2.12, 5.63], [6.92, 3.85, 1.71], [3.71, 4.8, 3.51], [6.43, 1.74, 9.17], [0.28, 7.52, 9.67], [8.98, 3.75, 5.73], [3.67, 6.02, 8.83]]}}, "density": {"method": "The volume that VASP's r²SCAN+rVV10 gave after the learned potential's quench.", "known_error": "It was 4% from the measured density (root mean square) in 45 oxide glasses and dense films.", "g_per_cm3": 7.27}, "thermal_conductivity": {"method": "Calculated by the harmonic theory of Allen and Feldman, in r²SCAN+rVV10 without spin, by our plane-wave PAW DFT code. That relaxed the cell's atoms again at its volume, to 0.003 eV/Å, and found its force constants by perturbation theory, at 500 eV and Γ. They were interpolated to 4×4×4 wavevectors, with the long-ranged forces of the Born charges. A mode's diffusivity sums its couplings to the others by the heat flux, and we gave that sum's delta function a Gaussian's standard deviation of 1.1 meV, which is four spacings of the lower half of the modes. The modes have Bose–Einstein statistics, and the structure is frozen at every temperature. Anharmonicity, the long free paths of sound waves, any electrons' heat and a film's interfaces are left out.", "known_error": "It usually reads low, and it failed its check on films. For about 55 bulk oxide glasses at room temperature, it gave a median 0.8 of the measured value, and 0.65 to 1.1 for eight in ten. About a quarter of those were measured as diffusivities, which we multiplied by our own heat capacities. For 19 oxide and nitride films the median was 0.8 too, but that range was 0.5 to 1.6, and it predicted the changes between one laboratory's films no better than assuming none. In–Zn and In–Ga–Zn oxides read 0.45 to 0.75, and no oxide of Hf or Zr could be checked. Other temperatures are nearly unchecked, and the cold values can be much lower still, as Si₃N₄'s was at 100 K.", "at_300_k_w_per_m_k": 0.947, "along_x_y_and_z_at_300_k_w_per_m_k": [1.01, 0.942, 0.888], "by_temperature_w_per_m_k": {"100 K": 0.452, "150 K": 0.643, "200 K": 0.782, "250 K": 0.88, "300 K": 0.947, "400 K": 1.03, "500 K": 1.08, "600 K": 1.1}}, "dielectric_response": {"method": "Perturbation theory in r²SCAN+rVV10 by our DFT code, on a shifted 2×2×2 mesh, with the ions' part from the harmonic modes at Γ. One soft mode can dominate that part in a cell.", "known_error": "These weren't themselves checked against measurements. In 356 oxide cells both constants were a median 2% above those of a method in VASP, whose static constant erred by about 25% against measured oxides. That one was 1.6 to 1.8 times too high for five of nine films with much La or Zr, and only 0.4 to 0.6 of the four highest measured constants, those of Nb₂O₅, SrTa₂O₆, LaLuO₃ and a bismuth borate.", "electronic_dielectric_constant": 4.51, "static_dielectric_constant": 21.4, "mean_born_charges_e": {"Hf": 5.04, "O": -2.56, "Y": 3.9, "Zr": 5.17}}, "notes_on_the_results": {"remarks": ["1 of the 6 melts showed Bragg peaks at first, and ended amorphous only when cooled again, faster."]}, "run_times": ["r²SCAN+rVV10 relaxation, perturbation theory with a field and Allen–Feldman sums in our DFT code (102 atoms): 802 s on 16 vCPUs (AMD EPYC)."]}